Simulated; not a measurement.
{"film": "amorphous In–Zn oxide (In:Zn = 2:1)", "defect": "one added H", "series": "Added H atoms in amorphous In–Zn oxide (In:Zn = 2:1), from site to site", "method": "Plane-wave PAW DFT in our DFT code, at the one k-point (¼, ¼, ¼) and at the film's own fixed lattice. r²SCAN found the structures, with the middle of a smooth cutoff at 330 eV in the searches and then at 540 eV. HSE06, DD-PBE0 and HISS are single points at those structures, at 510 eV. DD-PBE0 has 1/ε∞ = 0.246 of exact exchange, by the film's calculated ε∞, and HISS is a double range-separated hybrid. An even number of electrons was relaxed without spin, and then tested for a lower magnetic state in r²SCAN, but in the hybrids only at saddles with a narrow gap. \"HSE06, relaxed\" is no single point, but has each structure converged again in HSE06. At each charge DFT relaxed starting structures about the site, and for a full shell that stayed there a learned potential proposed more. The lowest form at the site was taken, which needn't be the lowest in the cell. Where hops were searched, it then settled, step by step, into any lower minimum that it reaches with its electrons kept, either over less than 0.2 eV or, if that minimum is no hop away, by a way no higher than its lowest hop. Values are for the settled form unless they say otherwise. H was searched throughout one sphere, of radius 3.5 Å about an O, so its forms lie at different places. At +1 it's a hydroxyl. At −1 it was searched as H⁻ on metal, and separately as a hydroxyl beside two electrons that metals trap within 4.2 Å of the H, and a level takes the lower of those in each method unless it says otherwise. That second search mostly began by drawing two metals together as the O between them made way. It had no learned potential, hops or settling, so how fast its form arises is unknown, and charge 0 wasn't started from it. A formation energy has the Fermi level at the conduction edge, counts O from ½O₂ and H from ½H₂ at rest, and has Kumagai and Oba's correction for a charge's images. A level (q/q′) is the Fermi level at which those charges tie. Levels are counted from the same method's conduction edge in the perfect cell, with its atoms at rest, so a negative one is in the gap and a positive one in the band. That edge is at Γ, from a 2×2×2 mesh. Electrons that spread over more than a quarter of the atoms are the band's, and give no value. Atoms' shares and charges, lengths and harmonic wavenumbers are r²SCAN's. A free energy adds the ideal gas and three modes for each atom that comes or goes, and no other change in the film's vibrations or edges. To see whether the glass itself had relaxed, each full shell's form was undone, with any missing O put back in the best of up to 25 holes. A form one hop away wasn't, and may include such a gain. It's the end of one of the lowest few hops, and others may end lower. In, Ga and Zn count as bonded to O within 2.65, 2.35 and 2.5 Å, and to H within 2.45, 2.2 and 2.25. A bond to O is broken or made if it passes that by 0.15 Å on both sides. Coordinates are in Å from the O, the vacant site, the H or the middle of two H.", "film's_making": "The film is modelled by 8 cubic, periodic and stoichiometric cells of 168 atoms, with no surface and no hydrogen of their own. A learned potential cooled each from a melt, at 30 K/ps from 1,900 to 700 K, at no pressure. Most compositions were cooled more slowly, but those like this one then tend to crystallise. r²SCAN relaxed the cells to zero pressure, though a cube keeps a shear stress of about 1 GPa, and aged them: it put a vacancy (neutral, and +2) or a proton at each O, or a hydride beside each metal atom, relaxed, undid that and relaxed again, and kept any form that was over 0.04 eV lower with no O–O or metal–metal bond. A wider search can still find lower ones. A sputtered or ALD film isn't made so, and its structure may differ.", "known_errors": "At 34 sites r²SCAN's search was repeated with twice the effort and another seed. Of their 60 forms, 49 kept their energy within 0.05 eV. Seven came out lower, by up to 0.4 eV (about 30% of r²SCAN's gap), and four higher, by up to 0.75. Forms in five compositions were relaxed again in cells eight times as large, in r²SCAN at the lower cutoff and with no new search. Some bare vacancies then gave their electrons to the band, and fell by 0.4 to 1.5 eV (30% of r²SCAN's gap or more), so the small cell can hold forms that a film wouldn't. They were all three neutral ones whose filled level lay within 0.3 eV of the conduction edge, three of 13 from there to 0.7, and seven of nine at +1 within 0.6, but none of 13 deeper forms. With electrons kept at the defect, 39 levels moved by 0.05 eV (root mean square; 4% of that gap), and 81 formation energies by 0.06, but 20 others, in which more than five atoms move over 0.5 Å, by 0.18 (15%). At the same structures, 16 r²SCAN levels differed in VASP by 0.04 eV, and 40 formation energies by 0.07 (root mean squares; 3 and 5% of the gap). From each method's conduction edge, 29 levels lay on average 0.57 eV higher in r²SCAN than in the RPA with G₀W₀'s edge, and 0.40 higher in HSE06 (19 and 14% of G₀W₀'s gap). DD-PBE0's and HISS's differed from the RPA's by 2 and 5% of it (root mean squares), though their gaps are 17% wider. Those tests were made before the hydroxyl was searched at −1. With about twice the starts its energy stayed within 0.05 eV at 17 of 24 sites, fell at six, by up to 0.3 eV (about 25% of r²SCAN's gap), and rose at one, by 0.4. A site then also starts from the whole cell's other minima, which lowered about one in eight, by a median of 0.3 eV and up to 1.2. Others may be missed by as much. In cells eight times as large, 20 forms with two electrons trapped beside one H were relaxed again too. Five of the nine whose filled level lay over r²SCAN's conduction edge or within 0.3 eV of it gave them to the band, but none of 11 deeper ones. With their electrons kept, their levels moved by 0.05 eV (root mean square; 3% of r²SCAN's gap). With the hydroxyl, 13 r²SCAN levels differed in VASP by 0.02 eV (2% of the gap), and 11 lay on average 0.57 eV over the RPA's, HSE06's 0.36 over, DD-PBE0's 0.04 under and HISS's 0.06 over (19, 12, 1 and 2% of G₀W₀'s gap). The correction for images puts its whole charge at the H, which by a model of two point charges lowers its level by about 0.02 eV.", "lab_check": "We found no measured thermodynamic level or formation energy of this defect in an amorphous film, so those and their trends with composition are unchecked. r²SCAN and HSE06 make H a shallow donor in crystalline ZnO, In₂O₃ and β-Ga₂O₃, as H or muonium is observed to be, while DD-PBE0 and HISS put its (+1/−1) level 0.3 eV under β-Ga₂O₃'s conduction edge. In dense amorphous InGaZnO₄ each method makes the lowest H⁺ stabler than the lowest H⁻ up to the conduction edge, in all eight cells, and in HSE06 no neutral atom was stable at any of 58 sites, as measured carriers and muons imply. A hydroxyl beside two trapped electrons, which was searched after that check, is stabler than the cell's lowest H⁺ at the edge in one of them in DD-PBE0 and HISS, and in none in r²SCAN or HSE06. With no bar set, H⁻'s filled level there (at the 50 or so sites where it stood out from the valence band) was on average 27% shallower in HSE06 than a measured state that grows with H but may be OH's, and 3 to 6% deeper in HISS and DD-PBE0. Five of hydrogen's harmonic wavenumbers in crystalline ZnO and In₂O₃ were 5.3% from measured ones in r²SCAN (root mean square, with the stretches' anharmonicity taken out), which just misses our bar of 5%. HSE06's gap of amorphous InGaZnO₄ is 21% under measured ones, and DD-PBE0's and HISS's are 8 to 9% over.", "cell": {"atoms": "In48 Zn24 O96", "side_Å": 13.05, "film's_density_g/cm³": 6.48}, "site": "cell 1, site 127, an O that was chosen at random, apart from its cell's others", "cell's_gap_eV": {"r²SCAN": 0.94, "HSE06": 1.98, "DD-PBE0": 2.62, "HISS": 2.84, "HSE06, relaxed": 2.05}, "calculated_static_permittivity_in_the_correction": 14.2, "charges": [{"charge": "+1", "starting_structures": "48, of which 13 went to another place or bonding", "hydrogen_is": "a hydroxyl", "hydrogen": [{"nearest_O_Å": 0.98, "next_O_Å": 2.07, "between_those_O_Å": 2.99, "nearest_O's_metals": "Zn at 2.14 Å (5 O), In at 2.17 Å (6 O), In at 2.22 Å (6 O)", "Bader_charge_e": 0.61}], "from_the_chosen_site_Å": 3.46, "film's_change": {"furthest_move": "Zn by 1.53 Å", "move_over_0.5_Å": "3 Zn and 1 O", "bonds_broken": "5 Zn–O", "bonds_made": "1 In–O and 3 Zn–O"}, "atoms_within_3.5_Å_xyz": "H 0.00 0.00 0.00; O 0.25 -0.56 0.76; O -0.68 1.75 -0.88; O 2.10 0.52 -1.05; In -1.42 -0.16 2.15; In 2.39 -0.32 0.97; Zn -0.33 -2.60 0.43; O 0.01 -2.22 -1.61; Zn 1.30 -0.88 -2.27; O -2.81 0.36 0.56; Zn -2.02 2.16 0.40; In 1.17 2.63 -0.98; O -1.02 1.92 2.20; O -1.49 -2.28 2.08; O 0.37 0.36 -3.42", "H's_wavenumbers_cm⁻¹": [3475, 1028, 825], "formation_energy_eV": {"r²SCAN": -1.41, "HSE06": -1.2, "DD-PBE0": -0.92, "HISS": -0.85, "HSE06, relaxed": -1.13}, "of_which_the_images'_correction_in_r²SCAN_eV": 0.07, "to_add_for_a_free_energy_eV": {"for its H, against 0.05 bar of H₂": {"100 °C": 0.45}}}, {"charge": "0", "searched_without": "any start from the hydroxyl beside trapped electrons, which with one electron may be a form too, and the lowest", "starting_structures": "2, of which 1 gave electrons to the conduction band", "hydrogen_is": "H on metal", "hydrogen": [{"nearest_O_Å": 2.404, "its_metals": "Zn at 1.75 Å (4 O), In at 2.12 Å (5 O)", "Bader_charge_e": -0.19}], "from_the_chosen_site_Å": 2.94, "film's_change": {"furthest_move": "Zn by 0.90 Å", "move_over_0.5_Å": "1 Zn", "bonds_broken": "1 Zn–O", "bonds_made": "1 Zn–O"}, "formation_energy_eV": {"r²SCAN": 1.8, "HSE06": 2.2, "DD-PBE0": 2.2, "HISS": 2.32}}, {"charge": "−1", "searched_as": "H⁻ on metal", "starting_structures": "45, of which 8 went to another place or bonding and 9 gave electrons to the conduction band", "hydrogen_is": "H on metal", "hydrogen": [{"nearest_O_Å": 2.668, "its_metals": "Zn at 1.67 Å (3 O), In at 2.07 Å (5 O)", "Bader_charge_e": -0.43}], "from_the_chosen_site_Å": 5.2, "film's_change": {"furthest_move": "Zn by 0.86 Å", "move_over_0.5_Å": "2 Zn", "bonds_broken": "3 Zn–O", "bonds_made": "1 Zn–O"}, "atoms_within_3.5_Å_xyz": "H 0.00 0.00 0.00; Zn -0.19 0.75 -1.47; In -1.12 -1.74 -0.16; O -1.31 -0.81 -2.18; O 2.61 -0.85 -0.10; O -2.72 -0.33 0.31; O 1.35 0.01 -2.57; O -0.37 -2.32 1.85; In 2.74 1.25 0.24; O 1.34 2.35 1.35; O -0.57 2.62 -1.69; Zn 0.40 -1.64 -2.87; O 0.13 -3.04 -1.41", "H's_wavenumbers_cm⁻¹": [1369, 880, 603], "highest_filled_Kohn–Sham_level_with_over_8%_on_H,_where_near_or_over_the_valence_edge_eV": {"r²SCAN": -0.65, "HSE06": -1.54, "DD-PBE0": -2.19, "HISS": -2.32, "HSE06, relaxed": -1.61}, "formation_energy_eV": {"r²SCAN": 1.22, "HSE06": 1.16, "DD-PBE0": 0.87, "HISS": 0.8, "HSE06, relaxed": 1.11}, "of_which_the_images'_correction_in_r²SCAN_eV": 0.1, "to_add_for_a_free_energy_eV": {"for its H, against 0.05 bar of H₂": {"100 °C": 0.29}}}, {"charge": "−1", "searched_as": "a hydroxyl beside two trapped electrons", "starting_structures": "93, of which 68 gave electrons to the conduction band, 10 went to another place or bonding and 4 trapped their charge elsewhere in the film", "hydrogen_is": "a hydroxyl", "hydrogen": [{"nearest_O_Å": 0.991, "next_O_Å": 1.71, "between_those_O_Å": 2.67, "nearest_O's_metals": "In at 2.13 Å (6 O), In at 2.22 Å (6 O)", "Bader_charge_e": 0.61}], "trapped_electrons": {"of_the_highest_filled_level": "In with 4 O has 26% (and gains 0.71 e), In with 5 O has 11% (and gains 0.29 e)", "closest_of_those_metals": "In–In at 2.94 Å, against 3.38 in the perfect film"}, "from_the_chosen_site_Å": 3.29, "film's_change": {"furthest_move": "O by 2.06 Å", "move_over_0.5_Å": "2 O", "bonds_broken": "3 In–O", "bonds_made": "3 In–O"}, "atoms_within_3.5_Å_xyz": "H 0.00 0.00 0.00; O 0.42 -0.06 0.90; O -0.36 -0.30 -1.64; In 2.14 1.19 0.98; Zn -1.21 -1.96 -1.33; In 1.60 -1.94 0.94; In 1.70 -0.48 -2.08; Zn -1.75 1.00 -1.92; O 2.14 1.47 -1.19; O 0.22 -2.96 -0.35; O -2.88 1.23 -0.16; In -2.55 0.51 1.82; O 0.89 3.03 0.75; O 2.87 -1.54 -0.73", "H's_wavenumbers_cm⁻¹": [3183, 1029, 978], "trapped_electrons'_Kohn–Sham_level_eV": {"r²SCAN": -0.1, "HSE06": -0.59, "DD-PBE0": -1.21, "HISS": -1.04, "HSE06, relaxed": -0.72}, "formation_energy_eV": {"r²SCAN": 0.22, "HSE06": 0.05, "DD-PBE0": -0.24, "HISS": -0.21, "HSE06, relaxed": 0.02}, "of_which_the_images'_correction_in_r²SCAN_eV": 0.08, "to_add_for_a_free_energy_eV": {"for its H, against 0.05 bar of H₂": {"100 °C": 0.44}}, "relaxed_at_+1,_in_r²SCAN_at_the_lower_cutoff": {"over_the_form_given_at_+1_eV": -0.06, "film's_furthest_atom_from_its_first_place_Å": 0.93}}], "level_(+1/−1)_from_the_conduction_edge_eV": {"r²SCAN": 0.82, "HSE06": 0.63, "DD-PBE0": 0.34, "HISS": 0.32, "HSE06, relaxed": 0.58}, "that_level_with_each_form_at_−1_eV": {"searched as H⁻ on metal": {"r²SCAN": 1.32, "HSE06": 1.18, "DD-PBE0": 0.9, "HISS": 0.82, "HSE06, relaxed": 1.12}, "searched as a hydroxyl beside two trapped electrons": {"r²SCAN": 0.82, "HSE06": 0.63, "DD-PBE0": 0.34, "HISS": 0.32, "HSE06, relaxed": 0.58}}, "stable_charge_at_the_conduction_edge,_before_any_hop": {"r²SCAN": "+1", "HSE06": "+1", "DD-PBE0": "+1", "HISS": "+1", "HSE06, relaxed": "+1"}, "those_methods_agree_on_it": true, "notes": ["At charge +1, the film doesn't go back once the defect is undone, but in r²SCAN stays 0.14 eV over where it began.", "At charge 0, in relaxed HSE06, the electrons lie in the conduction band, so there is no value.", "At charge 0, the program warns of gap_may_close in relaxed HSE06.", "At charge 0, relaxing in HSE06 led to another structure, with a move of 2.2 Å, so that has no value.", "In the first form at −1, it settled outside the places or the bonding that were searched, and the values are for where it went.", "In the second form at −1, in r²SCAN, the highest filled level lies over the conduction edge or within 0.3 eV of it, so in a larger cell the band may take its electrons."], "note_on_the_runs": "A run of rough relaxations has up to four, with the time of all and the steps of the longest.", "run_times": ["rough r²SCAN relaxations of a search, in our DFT code, 54 runs (168 to 169 atoms): 58 to 2,224 s each on 4 vCPUs (AMD EPYC, Intel Xeon).", "relaxations with a learned potential, and not DFT, 2 runs (169 atoms): 6 to 10 s each on one shared H100.", "rough r²SCAN relaxations of a search, in our DFT code, 4 runs (168 to 169 atoms): 40 to 178 s each on 8 vCPUs (AMD EPYC).", "r²SCAN relaxation and single point, in our DFT code, 8 runs (168 to 169 atoms): 158 to 479 s each on 8 vCPUs (AMD EPYC, Intel Xeon).", "single points in HSE06, DD-PBE0, HISS, with the search for lower states, in our DFT code, 3 runs (168 to 169 atoms): 41 to 101 s each on one H200.", "HSE06 relaxation and single point, in our DFT code, 3 runs (168 to 169 atoms): 21 to 72 s each on one H200.", "r²SCAN force constants by finite differences, in our DFT code, 3 runs (169 atoms): 240 to 1,083 s each on 8 vCPUs (AMD EPYC, Intel Xeon).", "single points in HSE06, DD-PBE0, HISS, with the search for lower states, in our DFT code, 2 runs (169 atoms): 59 to 71 s each on one H100.", "HSE06 relaxation and single point, in our DFT code, 2 runs (169 atoms): 25 to 42 s each on one H100.", "the molecule H₂ in each method, in our DFT code (2 atoms): 141 s on 8 vCPUs (AMD EPYC).", "single points in r²SCAN, HSE06, DD-PBE0, HISS, with the search for lower states, in our DFT code (168 atoms): 126 s on one H200.", "single points in HSE06, with the search for lower states, in our DFT code (168 atoms): 40 s on one H200."]}